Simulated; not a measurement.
{"formula": "Y2CoIrB2N2", "space_group": "P-4m2", "property": "relaxed structure and formation energy", "method": {"name": "r²SCAN", "program": "dft", "known_error": "On magnetic metals in our tests, it missed measured formation enthalpies by 0.08 eV per atom and volumes by 2% on average. Its competing phases and elements may have used one too. Put on one zero, their energies agreed within 0.13 meV per atom in nine of ten, but about one magnetic run in fifty ended in another state."}, "notes": ["A learned potential took the relaxation's first steps, and DFT finished it. No distortion of lower symmetry was looked for, except any that an order of spins or orbitals brings, so the crystal may be unstable against one.", "The values with spin–orbit coupling rest on a further run, with no atom moved and the spins started along c. All the others leave it out.", "The hull is built from a list of measured and predicted phases of these elements, in the same method. Most of those were relaxed by a learned potential and then loosely by DFT, which in a few left the potential's cell as it was.", "In our tests the cohesive energies of 22 transition metals missed by 0.4 eV per atom on average, and a compound carries its elements' errors in proportion.", "The states at the Fermi level are averaged over about 0.1 eV.", "Our list of phases has no other structure of this formula, so none was compared."], "caution": "Some of these results are doubtful; see the notes after them.", "values": {"formation_energy_eV_per_atom": -1.252, "energy_above_hull_meV_per_atom": 0, "cohesive_energy_eV_per_atom": 6.51, "band_gap_eV": 0.0, "states_at_fermi_level_per_eV_per_atom": 0.19, "unenhanced_sommerfeld_coefficient_mJ_per_K2_per_mol_of_atoms": 0.44, "density_g_per_cm3": 8.28, "volume_Å3_per_atom": 12.0, "magnetic_order": "ferromagnetic", "kind_of_order_is_decided_in_this_method": false, "net_moment_μB_per_formula_unit": 0.23, "formation_energy_with_spin_orbit_eV_per_atom": -1.251, "band_gap_with_spin_orbit_eV": 0.0, "states_at_fermi_level_with_spin_orbit_per_eV_per_atom": 0.19, "dimensions_of_bonding": 3, "is_polar": false, "nearest_neighbours_Å": {"B–N": 1.51, "Co–B": 2.14, "Ir–B": 2.14, "Y–N": 2.32}, "neighbours": {"Y": "5 N (1 at 2.32 and 4 at 2.53 Å), 4 B at 2.87 Å, 2 Co at 3.10 Å, 2 Ir at 3.10 Å and 8 Y (4 at 3.53 and 4 at 3.57 Å)", "Co": "4 B at 2.14 Å, 4 Ir at 2.52 Å and 4 Y at 3.10 Å [CoB₄ tetrahedron]", "Ir": "4 B at 2.14 Å, 4 Co at 2.52 Å and 4 Y at 3.10 Å [IrB₄ tetrahedron]", "B": "1 N at 1.51 Å, 2 Co at 2.14 Å and 2 Ir at 2.14 Å", "N": "1 B at 1.51 Å and 5 Y (1 at 2.32 and 4 at 2.53 Å)"}, "shortest_distances_of_other_pairs_Å": {"Co–Co": 3.57, "Ir–Ir": 3.57}, "lowest_mixture_of_other_formulas": [{"formula": "YCoBN", "space_group": "P4/nmm", "share_of_atoms": 0.5, "formation_energy_eV_per_atom": -1.149, "structure_is_from": "OQMD"}, {"formula": "YIrBN", "space_group": "P4/nmm", "share_of_atoms": 0.5, "formation_energy_eV_per_atom": -1.295, "structure_is_from": "OQMD"}], "energy_above_that_mixture_meV_per_atom": -30}, "structure": {"cell": {"a": 3.566, "c": 7.551}, "sites": [["Y", "2g", 0, 0.5, 0.3367], ["Co", "1a", 0, 0, 0], ["Ir", "1b", 0.5, 0.5, 0], ["B", "2g", 0, 0.5, 0.8441], ["N", "2g", 0, 0.5, 0.6445]], "relaxed_in": "r²SCAN", "before_relaxation": {"source": "a calculated one from the Open Quantum Materials Database", "space_group": "P-4m2", "cell": {"a": 3.585, "c": 7.551}, "sites": [["Y", "2g", 0, 0.5, 0.3371], ["Co", "1a", 0, 0, 0], ["Ir", "1b", 0.5, 0.5, 0], ["B", "2g", 0, 0.5, 0.8441], ["N", "2g", 0, 0.5, 0.6448]]}}, "notes_on_the_results": {"notes": ["Through its 5 N, Y shares edges with 8 Y, and corners with 4 Y (Y–N–Y 174°). That count leaves out Co, Ir and B.", "The formation energy is relative to hcp Y (ferromagnetic in r²SCAN, unlike the real metal; the moments lower that metal by about 40 meV per Y atom), ferromagnetic fcc Co (lower in r²SCAN than its usual form), fcc Ir, α-rhombohedral B and N₂ molecules.", "The magnetic order is undecided, since the lowest states are too close to rank with confidence. DFT often gives a metal weak moments that the real one lacks, so this one's may not be real.", "Its electrons could fill whole bands, but these overlap the next by at least 0.98 eV."]}, "run_times": {"relaxation_and_ground_state": ["The learned potential PET-OMat, first guess at the structure, which DFT may not use (8 atoms): 14 s on 4 vCPUs (AMD EPYC).", "r²SCAN single point, 14 runs: from 9 s (8 atoms, 100 k-points, spin-polarised) to 48 s (16 atoms, 200 k-points, spin-polarised, light settings) on 4 vCPUs (AMD EPYC), summing to 6.0 min.", "r²SCAN single point, 3 runs (16 atoms, spin-polarised): from 19 s (484 k-points) to 24 s (250 k-points, light settings) on 16 vCPUs (AMD EPYC), summing to 64 s.", "r²SCAN relaxation (8 atoms, 384 k-points, spin-polarised, 6 steps): 17 s on 16 vCPUs (AMD EPYC).", "r²SCAN single point with band energies (8 atoms, 968 k-points, bands at 205 k-points, spin-polarised): 17 s on 16 vCPUs (AMD EPYC).", "r²SCAN single point with density of states (8 atoms, 216 k-points, 1,728-point k-mesh for the density of states, spin-polarised): 13 s on 16 vCPUs (AMD EPYC).", "r²SCAN+SOC single point with density of states (8 atoms, 216 k-points, 1,728-point k-mesh for the density of states): 67 s on 16 vCPUs (AMD EPYC).", "Together these used 72 vCPU-minutes."]}}